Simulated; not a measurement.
{"formula": "NiCu2", "space_group": "Pnma", "property": "Bader charges", "method": {"name": "r²SCAN, with Bader's analysis of the density", "program": "our DFT code", "known_error": "In our tests on over 100 crystals, our DFT code's and VASP's mean charges of an element differed by 0.01 e in the median, and by about 0.3 e at most, in perchlorates, where our DFT code's match a calculation with all the electrons."}, "notes": ["A Bader charge is not an oxidation state: in a salt it's usually smaller, and in an alloy it also counts how the atoms share the space.", "Our own script averages the atoms' charges, and gives any maximum of the density on a bond between two like atoms of a non-metal or metalloid to those atoms.", "Electrons between the atoms, as in an electride, count as an atom's unless the density has a maximum there."], "caution": "The crystal's structure or ground state is in some doubt; see the notes after the results.", "values": {"mean_charges_e": {"Ni": -0.06, "Cu": 0.03}, "mean_basin_volumes_Å3": {"Ni": 11.2, "Cu": 11.0}}, "structure": {"cell": {"a": 4.988, "b": 3.553, "c": 7.47}, "sites": [["Ni", "4c", 0.1237, 0.25, 0.0811], ["Cu", "4c", 0.1229, 0.25, 0.7512], ["Cu", "4c", 0.1258, 0.25, 0.416]], "relaxed_in": "r²SCAN", "starting_structure": "a calculated one from the Alexandria database"}, "ground_state": {"method": "r²SCAN", "program": "our DFT code", "energy_above_hull_meV_per_atom": 39, "magnetic_order": "none"}, "notes_on_the_results": {"notes": ["The remaining notes are on the crystal's structure and ground state.", "Another structure of this formula, one from Alexandria in space group P-3m1, lies 18 meV per atom below the crystal."]}, "run_times": {"this_property": ["Our DFT code, r²SCAN single point with Bader charges (12 atoms, 700 k-points): 25 s on 16 vCPUs (Intel Xeon)."]}}